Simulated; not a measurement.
{"formula": "SrIn3Al", "space_group": "I4mm", "property": "orbital make-up of the electronic states", "method": {"name": "r²SCAN, with Löwdin's projections of the states", "program": "our DFT code", "known_error": "In our tests on 61 crystals, our DFT code and VASP agreed within 0.05 eV on a centre and 1 point on a share nine times in ten, but another choice of orbitals often changes a share by 10 to 60% of itself, and typically moves a centre by 0.1 eV, or by 0.3 for an early metal's d and 0.7 for a metal's p."}, "notes": ["Our DFT code projects the states on free atoms' orbitals, made orthogonal by Löwdin's method, and our own script averages over energy, so counts and shares are approximate.", "A shell's centre is the mean energy of the middle 80% of its filled states, over all its element's atoms, and its marks are the means around their 10% and 90% points. Its count includes its share of the bonds, so a formally empty shell has one too.", "Energies are from the Fermi level, and states are counted down to −17 eV. A shell may have gaps between its marks, so its centre is a mean and needn't be a level. Weight in a distant band can pull a mark far out, and the centre too.", "Densities of states are of both spins, and are converged to about 5%, except beside narrow peaks and in dips. Those at the Fermi level are averaged over about 0.1 eV, so beside a steep edge they take in its tail.", "The rest of the states lies in shells that aren't named, such as most elements' outer s, or in no orbital, as between the atoms. Most metals' empty p shells aren't projected on, so their neighbours' counts and shares take in part of that weight.", "The empty d shell of Sr is projected on for the shares, and not for the counts.", "The d shell of Sr is wide enough to take in part of the neighbours' states, so its weight at the Fermi level can be too high.", "These states are calculated without spin–orbit coupling, which would split In 5p."], "values": {"filled_shells": {"In 5s": {"electrons_per_atom": 1.1, "centre_eV": -5.86, "lower_mark_eV": -8.9, "upper_mark_eV": -1.8}, "In 5p": {"electrons_per_atom": 2.2, "centre_eV": -3.11, "lower_mark_eV": -7.3, "upper_mark_eV": -0.8}, "Al 3p": {"electrons_per_atom": 2.4, "centre_eV": -3.12, "lower_mark_eV": -7.0, "upper_mark_eV": -0.8}}, "states_at_the_fermi_level_per_eV_per_atom": 0.19, "mean_states_per_eV_per_atom_in_ranges_from_the_fermi_level": {"−1.5 to 0 eV": 0.35, "−0.3 to 0 eV": 0.22, "0 to 0.3 eV": 0.2, "0 to 1.5 eV": 0.44}, "shares_at_the_fermi_level_percent": {"In 5p": 46, "Al 3p": 20, "Sr 4d": 15, "In 5s": 14, "the rest": 5}, "states_at_the_fermi_level_per_eV_per_atom_of_its_element": {"Sr 4d": 0.14, "In 5s": 0.043, "In 5p": 0.14, "Al 3p": 0.18}}, "structure": {"cell": {"a": 4.814, "c": 11.73}, "sites": [["Sr", "2a", 0, 0, 0], ["In", "2a", 0, 0, 0.3924], ["In", "4b", 0, 0.5, 0.2452], ["Al", "2a", 0, 0, 0.6194]], "relaxed_in": "r²SCAN", "starting_structure": "a calculated one from the Alexandria database"}, "ground_state": {"method": "r²SCAN", "program": "our DFT code", "energy_above_hull_meV_per_atom": 24, "magnetic_order": "none"}, "notes_on_the_results": {"notes": ["Within 1.5 eV of the Fermi level the density of states, per eV and atom and averaged over about 0.1 eV, is highest (0.77) at +0.95 eV. Within 1.5 eV of the Fermi level it is lowest (0.17) at +0.05 eV."]}, "run_times": {"this_property": ["Our DFT code, r²SCAN single point with density of states, 2 runs (5 atoms, 8×8×8 k-mesh, 15×15×15 k-mesh for the density of states): 51 to 57 s each on 4 vCPUs (AMD EPYC).", "Of these, the runs added for the analysis of the shells (methods run: r²SCAN) used 3.4 vCPU-minutes.", "Of these, the runs added for the analysis of the Fermi level (methods run: r²SCAN) used 3.8 vCPU-minutes.", "A calculation may also rest on runs that weren't added for it."]}}